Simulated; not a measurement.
{"formula": "Tl3TaS4", "space_group": "I-43m", "property": "relaxed structure and ground state", "method": {"name": "r²SCAN", "program": "VASP 6.6.1", "in_general": "The crystal is relaxed with density functional theory in VASP, a plane-wave PAW code, using r²SCAN, a meta-GGA functional, with spin. DFT starts from a learned potential's guess (PET-MAD or PET-OMat) where that lies near the starting structure, and from the starting structure too where the guess goes far. A few collinear magnetic orders are tried wherever a moment survives, and the relaxation keeps the starting symmetry unless such an order lowers it. All this is at 0 K, for perfectly ordered crystals, without zero-point energy, spin–orbit coupling, a Hubbard U or long-range dispersion forces. VASP gives the energies, forces and stresses, and our own optimiser moves the atoms and the cell, with the stress corrected for the finite cutoff.", "caveats": ["Spin–orbit coupling, which is left out, may narrow this gap. In our tests on 202 insulators with thallium, pooled over methods from PBE and r²SCAN to hybrids and G₀W₀, it took 0.15 eV off the gap in the median, and up to 1.0."]}, "values": {"volume_Å3_per_atom": 29.05, "density_g_per_cm3": 6.59, "formation_energy_eV_per_atom": -0.821, "cohesive_energy_eV_per_atom": 4.05, "band_gap_eV": 2.88, "least_direct_gap_eV": 2.96, "magnetic_order": "none"}, "structure": {"cell": {"a": 7.746}, "sites": [["Tl", "6b", 0, 0.5, 0.5], ["Ta", "2a", 0, 0, 0], ["S", "8c", 0.1698, 0.1698, 0.1698]], "relaxed_in": "r²SCAN", "starting_structure": "a measured one from the Crystallography Open Database", "before_relaxation": {"space_group": "I-43m", "cell": {"a": 7.67}, "sites": [["Tl", "6b", 0, 0.5, 0.5], ["Ta", "2a", 0, 0, 0], ["S", "8c", 0.18, 0.18, 0.18]]}}, "measured": ["Measured at an unlisted temperature: a = 7.670 Å (Crevecoeur, Acta Crystallographica 17, 757, 1964; COD 2310548). The relaxed volume is 3.0% larger. In the measured cell, the relaxed fractional coordinates put every atom within 0.14 Å of its measured place. One Ta atom's 4 nearest S in the measured crystal lie at a mean of 2.39 Å, and in the relaxed one the same atoms lie at a mean of 2.28 Å. Either the calculation or the measurement may be at fault, since published coordinates are often much less sure than the cell."], "notes_on_the_results": {"notes": ["Relaxed Tl₃TaS₄: space group I-43m, 8 atoms in the primitive cell, 29.05 Å³ per atom, 6.59 g/cm³", "Neighbours: Tl has 4 S at 3.16 Å [TlS₄, with angles of 72 and 131°]. Ta has 4 S at 2.28 Å [TaS₄ tetrahedron]. S has 1 Ta at 2.28 Å and 3 Tl at 3.16 Å. The shortest Tl–Tl distance is 3.87 Å and Tl–Ta 3.87 Å.", "Formation energy: −0.821 eV per atom, from hcp Tl (space group P6_3/mmc), bcc Ta (space group Im-3m) and orthorhombic S₈ (space group Fddd).", "Magnetism: no moments survive from a start with parallel spins.", "Band gap (r²SCAN): 2.88 eV, indirect, from N to H. The least direct gap is 2.96 eV, at N. Spin–orbit coupling, which is left out, may narrow this gap. In our tests on 202 insulators with thallium, pooled over methods from PBE and r²SCAN to hybrids and G₀W₀, it took 0.15 eV off the gap in the median, and up to 1.0."]}, "run_times": {"this_calculation": ["VASP, r²SCAN single point (8 atoms, 3×3×3 k-mesh, spin-polarised, light settings): 85 s on 4 vCPUs (AMD EPYC).", "The learned potential PET-OMat, finite-difference Hessian to precondition DFT's relaxation, 2 runs (8 atoms): 11 to 13 s each on 4 vCPUs (AMD EPYC).", "VASP, r²SCAN relaxation, 2 runs (8 atoms, 3 steps): 2.5 min (3×3×3 k-mesh) and 3.9 min (5×5×5 k-mesh) on 4 vCPUs (AMD EPYC).", "VASP, r²SCAN single point with band energies (8 atoms, 4×4×4 k-mesh, bands at 29 k-points): 2.9 min on 4 vCPUs (AMD EPYC).", "Together these used 44 vCPU-minutes."]}}